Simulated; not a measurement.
{"material": "amorphous SiO₂/largely crystalline HfO₂ with an oxide layer of 75% Y and 25% Lu", "family": "dipole layers between amorphous silica and largely crystalline hafnia", "design": {"dopant": "Y", "codopant": "Lu", "share": 25}, "added_cations_1e14_per_cm2": {"Lu": 1.81, "Y": 5.44}, "method": "Learned potentials made this structure. NEP89 quenched the two films, and PET-MAD relaxed them, and then, with every mass set to 25 u, melted the middle of the stack at 5000 K, held it at 3200 K for 4.5 ps, cooled it to 1400 K in 9 ps and then to 100 K, and relaxed it. r²SCAN at 500 eV (PAW, Γ point, dipole correction) then relaxed it for up to 12 steps, towards 0.12 eV/Å. Atoms tagged 0 stayed where the potentials put them, and those tagged 2 moved as one body. The undoped stacks' and crystalline oxides' values were calculated beforehand in the DFT code, with the same PAW files. A threshold shift is the vacuum step of a blank, which is the same stack with a layer of HfO₂, less this stack's.", "check_against_measurements": "This method missed its check: for six elements, differences between mean shifts were 0.32 V off, where 0.25 was allowed and predicting no change gives 0.44. That supports a large change's direction, and not its size. The other quantities are unchecked. No measured shift was compared for Lu. Measured with Y alone, in other stacks: −0.14 V for 0.1 nm of its oxide, and −0.22 V for 0.7 nm (Zheng et al., IEEE Transactions on Electron Devices, 2022).", "limits": "There is no silicon channel, gate metal or fixed charge, and the layer was put at the interface by hand. The potentials have no explicit long-range electrostatics. PET-MAD's energies favour large dipoles more than r²SCAN's do, so it probably exaggerates differences between layers. The slab's free faces can set its gap. The melt's height is fixed by an assumed volume for each oxide, which the added thickness mostly repeats.", "note": "This is one small glass. Its step scatters from glass to glass by 0.6 to 1.2 V, depending on the layer, so only the mean of many is a prediction. A state's shares are as the DFT code divides it among the atoms, and another division would give other shares.", "zero_of_the_shifts": "The blank only adds HfO₂ to HfO₂, which should shift nothing, yet its vacuum step lies 0.26 ± 0.05 V from that of the stack with no layer, for an unknown cause. So the zero of these shifts is unsure by about that much, and those from the blank were mostly more negative than the measured ones.", "threshold_shift_of_all_cells_V": {"mean": -0.288, "standard_error": 0.077, "cells": 128, "mean_from_the_stack_with_no_layer": -0.024}, "r2SCAN": {"vacuum_step_hafnia_less_silica_eV": -0.874, "slab_gap_eV": 4.238, "highest_filled_state_shares": {"O": 0.92, "Si": 0.0, "Hf": 0.03, "Lu": 0.04, "Y": 0.01}, "lowest_empty_state_shares": {"O": 0.39, "Si": 0.0, "Hf": 0.6, "Lu": 0.0, "Y": 0.0}, "threshold_shift_V": -0.744, "largest_force_left_eV_per_angstrom": 0.064, "dopants": {"Lu": {"effective_coordination_number": 5.71, "oxygen_bond_angstrom": 2.229, "share_of_its_oxygens_on_Si": 0.27, "share_of_its_oxygens_on_Hf": 0.73}, "Y": {"effective_coordination_number": 5.02, "oxygen_bond_angstrom": 2.242, "share_of_its_oxygens_on_Si": 0.36, "share_of_its_oxygens_on_Hf": 0.64}}, "Si_O_Si_bridges": 42, "oxygens_on_one_Si": 12, "O_O_bonds": 0}, "structure_from_the_learned_potentials": {"cell_angstrom": [10.5, 10.5, 29.0], "elements": "O O O O Si O Si O O O O O Si O O Si Si Si O Si Si O O O Si O Si O O Si O O O Si O O O O O Si Si O O Si O O O O O Si Si O O O O O O Si Si O Si O O O Si Si O O Si O O Si O O Hf Hf O O O O O O O O O Hf Hf O Hf O Hf Hf Hf Hf O O Hf O Hf O O O O O O O O Hf Hf O Hf Hf Hf O O O Hf O O O O O O Hf O Hf O O O O O O Hf Hf O O O Hf O O O O Hf Hf Lu O Y O O O O Y O O Y Lu Y O Y Y O O O O", "tags": "10110000110111101011100100001110110111110001000101110100000011100101001011211212112221121211122221221211121222221122222121121111121221211112221211111111111111111111", "positions_angstrom": [[2.169, 6.815, 10.174], [8.443, 6.073, 7.692], [6.782, 3.937, 14.182], [2.759, 8.87, 11.757], [9.724, 2.888, 8.174], [2.887, 0.908, 7.878], [4.263, 3.494, 6.846], [10.034, 6.24, 5.683], [0.839, 9.138, 9.976], [7.973, 4.933, 16.666], [4.219, 4.968, 6.179], [5.206, 7.308, 18.137], [3.633, 1.757, 9.086], [5.2, 3.441, 12.053], [2.66, 4.085, 12.407], [7.697, 0.242, 5.704], [1.455, 0.001, 16.724], [8.454, 5.959, 6.059], [5.151, 9.975, 11.653], [3.774, 3.735, 11.326], [6.404, 2.88, 13.003], [3.634, 6.554, 8.041], [2.22, 6.694, 5.877], [6.817, 9.672, 9.759], [1.938, 1.7, 6.792], [7.77, 4.581, 5.469], [6.352, 8.117, 5.963], [4.83, 7.526, 5.819], [9.018, 6.526, 10.272], [5.824, 0.252, 10.37], [7.629, 4.278, 9.755], [3.028, 2.708, 6.09], [8.931, 8.83, 8.832], [8.752, 5.353, 9.145], [8.655, 2.882, 6.986], [9.05, 2.133, 9.515], [4.795, 5.342, 16.34], [2.696, 0.068, 17.852], [3.261, 2.331, 10.576], [7.818, 2.762, 10.434], [7.491, 9.409, 8.347], [9.236, 10.458, 5.26], [0.541, 7.594, 7.777], [1.595, 8.104, 10.954], [6.641, 9.567, 5.231], [3.904, 3.24, 8.438], [10.012, 4.357, 8.808], [4.619, 7.608, 10.378], [6.643, 8.289, 7.546], [3.683, 6.456, 9.672], [9.395, 6.893, 11.83], [4.694, 7.741, 13.112], [7.672, 0.173, 7.338], [8.609, 7.996, 12.732], [0.144, 10.117, 7.545], [0.609, 8.67, 5.376], [5.844, 3.1, 6.675], [0.024, 8.908, 8.625], [0.727, 7.261, 6.177], [7.322, 1.73, 5.151], [8.444, 7.985, 14.424], [0.49, 7.421, 11.942], [4.02, 5.01, 10.306], [1.306, 0.767, 5.62], [0.179, 10.134, 5.914], [4.392, 8.497, 11.754], [0.671, 2.4, 7.593], [0.187, 4.038, 14.486], [3.73, 6.478, 6.443], [7.495, 7.1, 5.417], [4.676, 0.564, 9.314], [7.357, 3.101, 6.058], [0.397, 5.272, 17.137], [5.136, 1.82, 20.17], [7.492, 7.153, 23.421], [4.072, 5.428, 18.286], [7.961, 7.352, 18.148], [8.64, 1.904, 23.848], [0.332, 2.61, 17.649], [8.966, 3.655, 22.035], [5.268, 0.051, 18.203], [10.38, 9.014, 20.219], [3.39, 5.4, 23.846], [0.992, 3.651, 21.843], [0.953, 8.903, 23.801], [3.928, 8.883, 18.468], [4.098, 1.938, 18.394], [8.641, 8.902, 23.849], [9.075, 1.831, 18.191], [6.241, 3.656, 21.836], [1.062, 7.092, 16.272], [9.092, 5.596, 18.201], [1.324, 7.081, 19.706], [7.492, 3.654, 23.422], [3.396, 8.907, 23.845], [6.2, 8.905, 23.79], [4.832, 8.906, 22.315], [2.521, 1.792, 19.739], [10.084, 8.904, 22.326], [3.395, 1.904, 23.844], [10.388, 5.57, 20.059], [3.711, 3.654, 22.028], [2.972, 3.643, 17.869], [2.423, 8.892, 19.83], [5.069, 8.895, 20.179], [3.716, 7.154, 22.035], [5.525, 3.608, 18.337], [4.831, 1.906, 22.315], [7.495, 0.152, 23.422], [0.951, 1.905, 23.803], [10.083, 1.905, 22.327], [2.245, 3.652, 23.425], [6.535, 0.131, 19.791], [9.8, 7.184, 15.036], [8.964, 7.157, 22.03], [6.195, 5.404, 23.792], [2.245, 7.154, 23.426], [6.242, 7.152, 21.834], [0.994, 7.156, 21.842], [7.96, 10.428, 18.065], [3.715, 0.156, 22.028], [7.658, 8.918, 20.118], [0.161, 10.484, 17.846], [2.25, 0.153, 23.427], [2.509, 5.499, 19.686], [9.116, 8.9, 18.667], [4.935, 9.447, 15.645], [2.69, 7.213, 17.768], [0.017, 7.498, 18.126], [0.948, 5.408, 23.794], [7.251, 6.896, 14.669], [8.638, 5.406, 23.845], [4.829, 5.403, 22.317], [6.519, 7.186, 19.725], [6.199, 1.906, 23.789], [7.654, 1.785, 19.818], [5.155, 5.479, 20.096], [6.851, 3.696, 19.855], [10.346, 1.661, 20.114], [8.968, 0.154, 22.036], [0.994, 0.153, 21.846], [6.243, 0.153, 21.836], [1.293, 0.222, 19.772], [10.079, 5.407, 22.321], [6.218, 3.654, 16.255], [1.867, 1.178, 15.675], [4.052, 0.66, 14.707], [8.715, 3.686, 18.84], [7.676, 5.553, 19.882], [6.606, 1.67, 10.387], [9.509, 5.498, 12.593], [8.704, 4.972, 14.614], [5.876, 1.528, 13.758], [7.776, 2.043, 16.626], [5.152, 7.221, 15.149], [6.792, 0.157, 16.227], [1.439, 3.522, 16.115], [8.103, 9.382, 15.13], [1.188, 3.64, 19.524], [1.224, 5.385, 13.181], [1.449, 9.081, 15.987], [4.782, 1.85, 16.335], [2.172, 6.12, 14.994], [7.814, 2.91, 12.076]]}, "structure_after_r2SCAN": {"cell_angstrom": [10.5, 10.5, 29.0], "elements": "O O O O Si O Si O O O O O Si O O Si Si Si O Si Si O O O Si O Si O O Si O O O Si O O O O O Si Si O O Si O O O O O Si Si O O O O O O Si Si O Si O O O Si Si O O Si O O Si O O Hf Hf O O O O O O O O O Hf Hf O Hf O Hf Hf Hf Hf O O Hf O Hf O O O O O O O O Hf Hf O Hf Hf Hf O O O Hf O O O O O O Hf O Hf O O O O O O Hf Hf O O O Hf O O O O Hf Hf Lu O Y O O O O Y O O Y Lu Y O Y Y O O O O", "tags": "10110000110111101011100100001110110111110001000101110100000011100101001011211212112221121211122221221211121222221122222121121111121221211112221211111111111111111111", "positions_angstrom": [[2.215, 6.78, 10.238], [8.443, 6.073, 7.692], [6.982, 4.077, 13.928], [2.788, 8.91, 11.712], [9.724, 2.888, 8.174], [2.887, 0.908, 7.878], [4.263, 3.494, 6.846], [10.034, 6.24, 5.683], [0.91, 9.158, 9.92], [7.897, 5.2, 16.49], [4.219, 4.968, 6.179], [5.346, 7.593, 17.612], [3.677, 1.74, 9.056], [5.359, 3.357, 11.964], [2.847, 3.973, 12.459], [7.697, 0.242, 5.704], [1.535, 0.254, 16.278], [8.454, 5.959, 6.059], [5.117, 10.095, 11.589], [3.911, 3.691, 11.314], [6.607, 2.885, 12.911], [3.634, 6.554, 8.041], [2.22, 6.694, 5.877], [6.838, 9.667, 9.772], [1.938, 1.7, 6.792], [7.77, 4.581, 5.469], [6.352, 8.117, 5.963], [4.83, 7.526, 5.819], [9.031, 6.573, 10.163], [5.847, 0.292, 10.297], [7.648, 4.26, 9.721], [3.028, 2.708, 6.09], [8.936, 8.84, 8.831], [8.751, 5.352, 9.124], [8.655, 2.882, 6.986], [9.1, 2.094, 9.478], [4.777, 5.55, 15.948], [2.781, 0.411, 17.39], [3.368, 2.29, 10.564], [7.864, 2.732, 10.354], [7.491, 9.409, 8.347], [9.236, 10.458, 5.26], [0.541, 7.594, 7.777], [1.628, 8.131, 10.93], [6.641, 9.567, 5.231], [3.904, 3.24, 8.438], [10.012, 4.357, 8.808], [4.64, 7.651, 10.339], [6.643, 8.289, 7.546], [3.727, 6.455, 9.678], [9.37, 6.992, 11.709], [4.79, 7.9, 13.058], [7.672, 0.173, 7.338], [8.584, 8.176, 12.475], [0.144, 10.117, 7.545], [0.609, 8.67, 5.376], [5.844, 3.1, 6.675], [0.024, 8.908, 8.625], [0.727, 7.261, 6.177], [7.322, 1.73, 5.151], [8.465, 8.151, 14.161], [0.474, 7.478, 11.854], [4.091, 5.009, 10.315], [1.306, 0.767, 5.62], [0.179, 10.134, 5.914], [4.421, 8.581, 11.695], [0.671, 2.4, 7.593], [0.234, 4.016, 14.105], [3.73, 6.478, 6.443], [7.495, 7.1, 5.417], [4.737, 0.545, 9.183], [7.357, 3.101, 6.058], [0.347, 5.485, 16.615], [5.29, 2.106, 19.767], [7.66, 7.457, 22.97], [4.131, 5.719, 17.921], [8.07, 7.663, 17.726], [8.808, 2.207, 23.398], [0.495, 2.841, 17.186], [9.134, 3.959, 21.585], [5.4, 0.44, 17.779], [10.543, 9.29, 19.765], [3.558, 5.704, 23.396], [1.16, 3.954, 21.392], [1.121, 9.207, 23.351], [4.11, 9.221, 17.88], [4.186, 2.255, 18.039], [8.81, 9.205, 23.398], [9.226, 2.124, 17.771], [6.409, 3.959, 21.386], [1.157, 7.31, 15.843], [9.198, 5.906, 17.855], [1.462, 7.42, 19.27], [7.661, 3.957, 22.972], [3.564, 9.211, 23.394], [6.368, 9.209, 23.339], [5.0, 9.209, 21.865], [2.64, 2.081, 19.357], [10.252, 9.208, 21.876], [3.563, 2.208, 23.394], [10.515, 5.897, 19.637], [3.88, 3.957, 21.577], [3.037, 3.952, 17.522], [2.586, 9.196, 19.278], [5.223, 9.195, 19.662], [3.884, 7.458, 21.585], [5.595, 3.902, 18.001], [5.0, 2.209, 21.865], [7.663, 0.456, 22.971], [1.119, 2.209, 23.353], [10.251, 2.208, 21.877], [2.413, 3.956, 22.975], [6.683, 0.431, 19.35], [9.858, 7.47, 14.758], [9.133, 7.46, 21.58], [6.363, 5.708, 23.342], [2.413, 7.457, 22.976], [6.41, 7.456, 21.384], [1.162, 7.46, 21.391], [8.088, 10.73, 17.638], [3.883, 0.46, 21.578], [7.814, 9.216, 19.694], [0.258, 10.734, 17.388], [2.418, 0.457, 22.977], [2.595, 5.807, 19.285], [9.236, 9.194, 18.23], [4.843, 9.671, 15.597], [2.808, 7.436, 17.281], [0.138, 7.748, 17.691], [1.116, 5.712, 23.343], [7.366, 6.99, 14.43], [8.806, 5.71, 23.395], [4.997, 5.707, 21.867], [6.632, 7.498, 19.269], [6.367, 2.21, 23.338], [7.807, 2.083, 19.392], [5.259, 5.853, 19.668], [7.033, 3.977, 19.427], [10.486, 1.927, 19.661], [9.136, 0.457, 21.586], [1.162, 0.456, 21.396], [6.411, 0.457, 21.385], [1.438, 0.5, 19.317], [10.247, 5.711, 21.871], [6.204, 3.925, 15.916], [1.934, 1.399, 15.188], [4.029, 0.82, 14.463], [8.984, 3.97, 18.512], [7.79, 5.855, 19.489], [6.609, 1.711, 10.238], [9.447, 5.601, 12.466], [8.886, 5.098, 14.549], [6.14, 1.552, 13.74], [7.864, 2.385, 16.26], [5.374, 7.454, 15.078], [6.866, 0.529, 15.798], [1.636, 3.779, 15.666], [8.024, 9.541, 14.825], [1.248, 3.927, 19.077], [1.227, 5.311, 12.773], [1.578, 9.318, 15.564], [4.727, 2.191, 15.949], [2.059, 6.12, 14.577], [7.972, 2.776, 11.97]]}, "run_times": ["melt and quench of 2 cells with the learned potential PET-MAD, 64 runs (164 atoms): 2,551 to 5,134 s each on 4 vCPUs (AMD EPYC, Intel Xeon).", "r²SCAN relaxation, 128 runs (164 atoms): 140 to 786 s each on 16 vCPUs (AMD EPYC, Intel Xeon).", "HSE06 single point, 4 runs (164 atoms): 558 to 772 s each on 16 vCPUs (AMD EPYC)."]}